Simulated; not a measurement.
{"formula": "KNaGa2Br8", "space_group": "R-3", "property": "band gap", "method": {"name": "HSE06, without phonons or spin–orbit coupling, but for the values that name the coupling", "program": "dft"}, "notes": ["The change that spin–orbit coupling makes to the gap is from HSE06 made self-consistent with it."], "structure": {"cell": {"a": 6.733, "c": 28.533}, "sites": [["K", "3a", 0, 0, 0], ["Na", "3b", 0, 0, 0.5], ["Ga", "6c", 0, 0, 0.2527], ["Br", "6c", 0, 0, 0.3342], ["Br", "18f", 0.0103, 0.3615, 0.5605]], "relaxed_in": "r²SCAN+rVV10", "starting_structure": "a calculated one from the Alexandria database"}, "values": {"band_gap_eV": 4.76, "gap_type": "direct", "valence_top_at": "Γ", "conduction_bottom_at": "Γ", "least_direct_gap_eV": 4.76, "band_gap_with_spin_orbit_eV": 4.6, "least_direct_gap_with_spin_orbit_eV": 4.6}, "ground_state": {"method": "r²SCAN+rVV10", "program": "dft", "energy_above_hull_meV_per_atom": 7, "band_gap_eV": 4.05, "magnetic_order": "none"}, "notes_on_the_results": {"on_the_method": {"known_error": "In our tests on ten ionic halides to which it gave 4 to 6 eV, HSE06 was 1.1 to 2.6 eV narrower than the measured band gap."}}, "run_times": {"this_property": ["HSE06 single point with band energies (12 atoms, 16 k-points, bands at 5 k-points): 15 s on 16 vCPUs (Intel Xeon).", "r²SCAN+SOC single point with band energies (12 atoms, 25 k-points, with a search for the band edges over many further k-points): 5 s on 16 vCPUs (AMD EPYC).", "HSE06+SOC single point (12 atoms, 16 k-points): 25 s on 16 vCPUs (AMD EPYC).", "r²SCAN single point, 2 runs (12 atoms): 17 s (32 k-points) and 28 s (108 k-points) on 4 vCPUs (Intel Xeon).", "r²SCAN single point with band energies (12 atoms, 32 k-points, bands at 50 k-points): 6 s on 16 vCPUs (Intel Xeon).", "r²SCAN single point with band energies (12 atoms, 32 k-points, bands at 33 k-points): 25 s on 4 vCPUs (Intel Xeon).", "Together these used 18 vCPU-minutes."]}}